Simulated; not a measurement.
{"title": "The binding of Cl–Cl pairs in Mo", "host": {"structure": "body-centred cubic", "space_group": "Im-3m (229)", "sites_in_the_supercell": 108, "its_shortest_side_Å": 13.4}, "method": "Plane-wave PAW DFT in VASP 6.6.1, at 0 K and with no zero-point energy, in one periodic supercell of the ideal crystal. The learned potential PET-MAD proposed starts, and r²SCAN relaxed them. PBEsol and RPBE are single points on those structures, scaled to each one's own volume, and might themselves prefer others. All three share r²SCAN's corrections for a denser k-mesh and for elastic images. Relaxations were at a fixed lattice, at 420 eV on a 2×2×2 Γ-centred mesh. The pairs' began shaken, and any symmetry that they nearly ended with was then made exact. The guests' values are from final single points at 500 eV, on a 3×3×3 Γ-centred mesh, with Gaussian smearing of 0.2 eV extrapolated to none. The denser mesh is 5×5×5 Γ-centred, with r²SCAN's density held, so VASP warns of its stress and forces, which aren't used. The potential relaxed 65 placings of the pair, and r²SCAN 6 of those: the nearest few, and the potential's lowest. So a lower form, or a bound one further apart, can have been missed. Sites are compared without the correction for images, with a replaced atom going to the bulk. No run with a guest had spin.", "definitions": "A binding energy is the total energy of the two lone guests' cells, less that of the pair's cell and the perfect one, so it's positive where they attract. It's corrected for each cell's elastic energy with its periodic images, by point dipoles in an anisotropic continuum, from r²SCAN's stresses and stiffness in all three methods. Each guest is on the site that r²SCAN found lowest for it alone, of those listed as tried, and may shift in a pair. Only the lowest place of each sort is given, and another, such as a second kind of void, can lie within 0.03 eV. The host lacks only the atoms that the guests replace. No further vacancy, antisite or third guest takes part, and nothing precipitates, though any of those may lie far lower. Spins are collinear, with no spin–orbit coupling. A relaxation volume is that by which the free crystal would swell, and a moment is that in the atom's own sphere. A guest's neighbours are the host's atoms up to 0.35 Å beyond its nearest. A lone guest's offset of under 0.1 Å from its site may only be left from a shaken start.", "lab_check": "Pairs of two substitutional guests narrowly missed one of our marks against measurements. For five first-neighbour pairs of In in Cu and Ag, measured by perturbed angular correlation (tabulated by Baumvol et al., Phys. Rev. B 22, 5115), r²SCAN's mean error is 0.032 eV, or 29% of their mean binding, where the mark was 30%. But its mean error in their differences is 78% of the mean difference, where the mark was 70%. The sign is right in those five, and in five of six others of In in Ag (measured by Sternik and Królas). The sixth, In–Mn, attracts in the lab, while r²SCAN finds next to no binding. No other host, and no non-metal guest, was checked.", "known_errors": "The cell's size is probably the largest error. Going from 108 to 256 atoms moved r²SCAN's binding energy of the closest pair by 0.004 eV (2%) for Al–Al in Cu and 0.005 (10%) for Cu–Cu in Al, but by 0.08 (48%) for Ti–O in Al, whose greatest fell by 0.06 (60%). So one of under about 0.1 eV may be the cell's, even where the methods agree. Relaxing at the coarser settings can leave 0.02 eV, which is 20% of a weak binding of 0.1 eV. In five cases, denser meshes moved r²SCAN's by up to 0.024 eV (at most 14% of a case's largest), and the other two methods', with the shared correction, by up to 0.04 (at most 42%). In two, a higher cutoff with harder datasets moved them by up to 0.008 eV (5%). Those tests moved a lone guest's relaxation volume by up to 1.3 Å³ (20%). A harder search with the same potential, from another seed, found no lower pair in 6 of 6 cases. All these tests were in Al or Cu, but for one of the self-consistent mesh in Mo. Halving the smearing moves a binding energy by 0.005 eV on average (5% of a weak one), and by up to 0.025. No second code has repeated these values.", "host's_volume_per_atom_Å³": {"r²SCAN": 15.7, "PBEsol": 15.36, "RPBE": 16.04}, "lone_guests_in_r²SCAN": {"Cl": {"site": "in place of Mo", "other_sites_tried_eV_above_it": {"between the sites": 3.0}, "neighbours_Å": "4 Mo at 2.52, 1 Mo at 2.83", "off_its_site_Å": 0.4, "Bader_charge": -0.79, "relaxation_volume_Å³": 1.0, "principal_elastic_dipoles_eV": [1.4, 1.8, 1.8]}}, "pairs": [{"distance_Å": 2.59, "binding_energy_eV": {"r²SCAN": 1.086, "PBEsol": 0.748, "RPBE": 0.876}, "of_which_the_corrections_eV": {"for_images": 0.015, "to_the_densest_mesh": -0.086}, "r²SCAN": {"their_sites'_distance_Å": 2.73, "shared_neighbours": 0, "change_in_relaxation_volume_Å³": 4.1, "host's_largest_move_Å": 0.1, "first Cl": {"neighbours_Å": "1 Mo at 2.31, 2 Mo at 2.45, 1 Mo at 2.53", "off_its_site_Å": 0.74, "Bader_charge": -0.75}, "second Cl": {"neighbours_Å": "1 Mo at 2.31, 2 Mo at 2.45, 1 Mo at 2.53", "off_its_site_Å": 0.74, "Bader_charge": -0.75}}}, {"distance_Å": 2.78, "binding_energy_eV": {"r²SCAN": 1.095, "PBEsol": 0.778, "RPBE": 0.866}, "of_which_the_corrections_eV": {"for_images": 0.006, "to_the_densest_mesh": -0.061}, "r²SCAN": {"their_sites'_distance_Å": 2.73, "shared_neighbours": 0, "change_in_relaxation_volume_Å³": 2.7, "host's_largest_move_Å": 0.11, "first Cl": {"neighbours_Å": "1 Mo at 2.42, 1 Mo at 2.45, 1 Mo at 2.47, 1 Mo at 2.53", "off_its_site_Å": 0.75, "Bader_charge": -0.75}, "second Cl": {"neighbours_Å": "1 Mo at 2.42, 1 Mo at 2.43, 1 Mo at 2.50, 1 Mo at 2.53, 1 Mo at 2.63", "off_its_site_Å": 0.61, "Bader_charge": -0.8}}}, {"distance_Å": 3.01, "binding_energy_eV": {"r²SCAN": 0.918, "PBEsol": 0.726, "RPBE": 0.769}, "of_which_the_corrections_eV": {"for_images": 0.004, "to_the_densest_mesh": -0.048}, "r²SCAN": {"their_sites'_distance_Å": 3.15, "shared_neighbours": 0, "change_in_relaxation_volume_Å³": 1.6, "host's_largest_move_Å": 0.08, "first Cl": {"neighbours_Å": "4 Mo at 2.48, 1 Mo at 2.69", "off_its_site_Å": 0.54, "Bader_charge": -0.8}, "second Cl": {"neighbours_Å": "4 Mo at 2.47", "off_its_site_Å": 0.68, "Bader_charge": -0.78}}}, {"distance_Å": 4.46, "binding_energy_eV": {"r²SCAN": 0.055, "PBEsol": 0.028, "RPBE": 0.008}, "of_which_the_corrections_eV": {"for_images": 0.001, "to_the_densest_mesh": -0.038}, "r²SCAN": {"their_sites'_distance_Å": 4.46, "shared_neighbours": 0, "change_in_relaxation_volume_Å³": 0.6, "host's_largest_move_Å": 0.09, "first Cl": {"neighbours_Å": "2 Mo at 2.46, 2 Mo at 2.51, 1 Mo at 2.72", "off_its_site_Å": 0.53, "Bader_charge": -0.79}, "second Cl": {"neighbours_Å": "2 Mo at 2.47, 2 Mo at 2.51, 1 Mo at 2.77", "off_its_site_Å": 0.47, "Bader_charge": -0.79}}}], "greatest_binding_energy_of_these_eV": {"r²SCAN": 1.095, "PBEsol": 0.778, "RPBE": 0.876}, "the_methods'_agreement": {"the_closest_form": "attracts in r²SCAN, PBEsol and RPBE", "each_method's_lowest_form": "attracts in r²SCAN, PBEsol and RPBE", "methods_that_prefer_another_form_than_r²SCAN's_by_over_0.02_eV": "none"}, "pairing_constant": {"about": "The number of pairs over the product of the lone guests' numbers, all three counted per host atom, in a dilute solution at equilibrium. It's summed over the listed forms that bind, each by its number of orientations, and has no vibrational or magnetic entropy, so it's good only to an order of magnitude at best. It's less sure where a lone guest rattles on its site, as F does in Cu, whose 24 orientations could as well count as one. The guests may not move fast enough to reach it.", "log10_at_100_°C": {"r²SCAN": 15.0, "PBEsol": 10.7, "RPBE": 12.0}, "log10_at_400_°C": {"r²SCAN": 8.4, "PBEsol": 6.0, "RPBE": 6.7}}, "atoms_near_r²SCAN's_lowest_pair_Å": "Cl 0.00 0.00 0.00; Cl 0.82 -2.14 1.57; Mo 0.84 1.66 1.55; Mo -0.77 -3.12 3.13; Mo 2.44 -3.10 3.12; Mo 0.79 1.63 -1.65; Mo 0.83 -1.54 -1.74; Mo 2.43 -3.12 -0.07; Mo 2.52 0.04 -0.06; Mo -0.80 -3.16 -0.09; Mo 0.83 -4.77 1.51; Mo 2.43 0.05 3.12; Mo -0.78 0.05 3.15; Mo -2.38 -1.52 1.53; Mo 0.84 -1.50 4.73; Mo -2.33 1.64 1.52; Mo -2.33 -1.55 -1.66; Mo 4.05 -1.51 1.52; Mo -2.34 1.63 -1.65; Mo -0.78 3.24 -0.06; Mo -0.78 0.05 -3.26", "doubts": ["Each guest replaces an atom of its own. The two weren't tried in place of a single atom, which may be lower.", "Some of these results are doubtful; see the notes after them."], "notes_on_the_results": {"doubts": ["At 4.46 Å, the correction to the densest mesh is over half the size of r²SCAN's binding energy, and a denser one could change it again. The methods share that correction, so their agreement doesn't test it."]}, "run_times": ["a reference's energy against its size, by r²SCAN in VASP (1 atoms): 62 s on 32 vCPUs (AMD EPYC).", "a reference's energy against its size, by PBEsol in VASP (1 atoms): 46 s on 32 vCPUs (AMD EPYC).", "a reference's energy against its size, by RPBE in VASP (1 atoms): 48 s on 32 vCPUs (AMD EPYC).", "a relaxation by r²SCAN at the quick settings, in VASP, 12 runs (108 to 109 atoms): 2,053 to 26,613 s each on 32 vCPUs (AMD EPYC, Intel Xeon).", "the strained host, for its stiffness, by r²SCAN in VASP, 6 runs (1 atoms): 311 to 1,766 s each on 32 vCPUs (AMD EPYC).", "tests of the perfect cell for a distortion and a moment, by r²SCAN in VASP (108 atoms): 12,443 s on 32 vCPUs (AMD EPYC).", "a single point by r²SCAN at the final settings, and on a denser mesh with its density held, in VASP, 8 runs (108 to 109 atoms): 3,344 to 21,083 s each on 32 vCPUs (AMD EPYC, Intel Xeon).", "a search with the learned potential PET-MAD, 5 runs: 49 to 247 s each on 8 vCPUs (AMD EPYC).", "a single point by PBEsol at the final settings, in VASP, 6 runs (108 atoms): 833 to 3,870 s each on 32 vCPUs (AMD EPYC, Intel Xeon).", "a single point by RPBE at the final settings, in VASP, 6 runs (108 atoms): 1,012 to 3,056 s each on 32 vCPUs (AMD EPYC, Intel Xeon)."]}